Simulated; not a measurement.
{"formula": "In2NbCl4F2", "space_group": "C2/m", "property": "band gap", "method": {"name": "HSE06, without phonons or spin–orbit coupling", "program": "dft", "known_error": "In our one test on a magnet of a 4d or 5d metal HSE06's gap was about 2 eV wider than the measured one, and in 44 magnetic insulators of 3d metals it missed by 0.7 eV on average."}, "notes": ["Whether the gap is direct is judged in the zone of the magnetic cell, which is twice as large as the crystal's primitive cell and folds its bands.", "HSE06 with spin–orbit coupling isn't set up here for magnets.", "Spin–orbit coupling, which is left out, may change this gap.", "An atomic sphere holds only a third to three quarters of a 4d or 5d ion's spin.", "The remaining notes are on the crystal's structure and ground state.", "r²SCAN+rVV10 can choose the wrong magnetic order, or give one to a crystal that really has none."], "structure": {"cell": {"a": 10.925, "b": 7.137, "c": 5.439, "beta": 98.75}, "sites": [["In", "4i", 0.3296, 0, 0.7045], ["Nb", "2a", 0, 0, 0], ["Cl", "8j", 0.106, 0.2457, 0.7967], ["F", "4i", 0.1336, 0, 0.2694]], "relaxed_in": "r²SCAN+rVV10", "starting_structure": "a calculated one from the Alexandria database"}, "values": {"band_gap_eV": 2.22, "gap_type": "indirect", "least_direct_gap_eV": 2.3, "band_gap_with_spin_orbit_eV": null, "sizes_of_the_largest_moments_within_atomic_spheres_μB": {"Nb": 0.41}}, "ground_state": {"method": "r²SCAN+rVV10", "program": "dft", "energy_above_hull_meV_per_atom": 22, "band_gap_eV": 1.14, "magnetic_order": "antiferromagnetic"}, "run_times": {"this_property": ["HSE06 single point with band energies (18 atoms, 18 k-points, bands at 9 k-points, spin-polarised): 73 s on 16 vCPUs (Intel Xeon)."]}}